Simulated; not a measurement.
{"formula": "CuTi2O5", "space_group": "C2/c", "property": "band gap", "method": {"name": "HSE06, without phonons or spin–orbit coupling", "program": "dft", "known_error": "In our tests on nine magnetic oxides of copper, HSE06's gap was always wider than the measured one, by 1.4 eV on average."}, "notes": ["HSE06's band edges were sought on its k-mesh, at points where the ground state's bands lie at or near their edges, and where its own levels pointed to a narrower gap. So a place that symmetry doesn't fix is usually taken from those bands, and is only rough.", "Excitations within a partly filled d shell can absorb light far below this gap.", "Coordinates of k are in the reciprocal axes of the conventional cell.", "The remaining notes are on the crystal's structure and ground state.", "r²SCAN can choose the wrong magnetic order, or give one to a crystal that really has none."], "structure": {"cell": {"a": 10.353, "b": 4.993, "c": 6.898, "beta": 108.91}, "sites": [["Cu", "4a", 0, 0, 0], ["Ti", "8f", 0.1349, 0.4805, 0.2239], ["O", "4e", 0, 0.1934, 0.25], ["O", "8f", 0.0813, 0.3493, 0.9429], ["O", "8f", 0.206, 0.1915, 0.6669]], "relaxed_in": "r²SCAN", "starting_structure": "a calculated one from the Open Quantum Materials Database"}, "values": {"band_gap_eV": 3.47, "gap_type": "indirect", "valence_top_at": "zone-boundary point k = (1, 0, 0)", "conduction_bottom_at": "near k = (0.65, 0.12, −0.4)", "least_direct_gap_eV": 3.51, "least_direct_gap_at": "near k = (0.8, 0, 0.2)", "sizes_of_the_largest_moments_within_atomic_spheres_μB": {"Cu": 0.76}}, "ground_state": {"method": "r²SCAN", "program": "dft", "energy_above_hull_meV_per_atom": 62, "band_gap_eV": 1.03, "magnetic_order": "antiferromagnetic"}, "run_times": {"this_property": ["HSE06 single point with band energies (16 atoms, 50 k-points, bands at 7 k-points, spin-polarised): 46 s on 16 vCPUs (AMD EPYC)."]}}